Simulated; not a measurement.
{"formula": "Ba2GdInSe5", "space_group": "Cmc2_1", "property": "refractive index and optical absorption", "method": {"name": "r²SCAN+rVV10 by independent particles, moved to HSE06's gap, without excitons, local fields, phonons or spin–orbit coupling", "program": "dft", "known_error": "We have no test on magnets, and in our tests on 54 other crystals with direct gaps over 1.2 eV, it missed the refractive index measured below the gap by 3% on average."}, "notes": ["In a magnet one shift for all transitions is crude, and those within an ion's own shell, which colour many such crystals, are missing. r²SCAN+rVV10 misplaces the f levels of Gd, so the transitions from or to them are unreliable.", "Spin–orbit coupling, which is left out, may change the gap and this spectrum.", "The onsets share the error of HSE06's gap. In our tests on 150 semiconductors to which it gave 1 to 4 eV, HSE06 missed the measured gap by 0.3 eV on average, and was up to about 1 eV too narrow in ionic ones.", "The remaining notes are on the crystal's structure and ground state.", "The gap in r²SCAN+rVV10 is typically 20 to 30% too narrow, by our tests.", "r²SCAN+rVV10 can choose the wrong magnetic order, or give one to a crystal that really has none."], "caution": "Some of these results are doubtful; see the notes after them.", "values": {"refractive_index_at_long_wavelengths": 2.48, "electronic_permittivity": 6.17, "refractive_index_at_589_nm": 2.75, "refractive_index_at_589_nm_by_polarisation": {"along a": 2.79, "along b": 2.68, "along c": 2.77}, "birefringence_at_long_wavelengths": 0.069, "birefringence_at_589_nm": 0.112, "abbe_number": null, "onset_of_direct_absorption_at_1_per_μm_eV": 2.14, "onset_above_band_gap_eV": 0.13, "onset_of_direct_absorption_at_10_per_μm_eV": 3.35, "direct_absorption_at_589_nm_per_μm": 0.59, "efficiency_of_an_ideal_solar_cell_0.5_μm_thick_by_direct_absorption_percent": 18.6}, "structure": {"cell": {"a": 4.289, "b": 18.856, "c": 13.31}, "sites": [["Ba", "4a", 0, 0.1169, 0], ["Ba", "4a", 0, 0.1318, 0.3677], ["Gd", "4a", 0, 0.2106, 0.6645], ["In", "4a", 0, 0.4483, 0.2447], ["Se", "4a", 0, 0.049, 0.6316], ["Se", "4a", 0, 0.291, 0.0228], ["Se", "4a", 0, 0.3136, 0.3144], ["Se", "4a", 0, 0.3576, 0.6813], ["Se", "4a", 0, 0.4949, 0.9164]], "relaxed_in": "r²SCAN+rVV10", "starting_structure": "a measured one from the Crystallography Open Database"}, "ground_state": {"method": "r²SCAN+rVV10", "program": "dft", "energy_above_hull_meV_per_atom": 0, "magnetic_order": "antiferromagnetic"}, "notes_on_the_results": {"notes": ["Every transition is moved up by 0.46 eV, which makes the least direct gap 2.01 eV, as in HSE06. That is also its band gap.", "The transition across r²SCAN+rVV10's least direct gap is allowed: its Kane energy 2|p|²/m is 1.10 eV, as a mean over polarisations (0.00 along a, 3.3 along b and 0.00 along c). Another strong transition lies only 0.12 eV higher, and isn't counted.", "Some polarisation reaches 1 per μm at 2.05 eV, and at 2.18 eV all of them do, a spread of 0.13 eV. By axis, it is first reached at 2.16 eV along a, 2.05 eV along b and 2.18 eV along c.", "Up to 9 eV, the mean ε₂, smoothed by 0.1 eV, has a peak of 8.7 at 6.6 eV.", "Light of 589 nm lies above the direct gap, so the index there is the real part of a complex one, which we haven't tested and which can change fast with the wavelength. The mean index rises by 0.1502 from 656 to 486 nm, for an Abbe number of 11.6, which doesn't count, since the crystal absorbs at or near those wavelengths.", "Sunlight (AM1.5G) offers 14.4 mA/cm² above the band gap of 2.01 eV, of which a film 500 nm thick on a mirror, with no reflection at its front, absorbs 11.8. With only the radiative loss of a perfect absorber with that gap, a film's efficiency would be 18.6%."]}, "run_times": {"this_property": ["HSE06 single point with band energies (36 atoms, 4 k-points, bands at 4 k-points, spin-polarised): 3.4 min on 32 vCPUs (Intel Xeon).", "PBEsol+U single point (36 atoms, 4 k-points, spin-polarised): 22 s on 4 vCPUs (Intel Xeon).", "HSE06 single point (36 atoms, 4 k-points, spin-polarised): 8.6 min on 32 vCPUs (AMD EPYC).", "r²SCAN+rVV10 single point with independent-particle optics (36 atoms, 40 k-points, 276 empty bands, k·p interpolation between the k-points, spin-polarised): 61 min on 32 vCPUs (AMD EPYC).", "r²SCAN+rVV10 single point with independent-particle optics (36 atoms, 40 k-points, 1 k-point for the optics, 155 empty bands, spin-polarised): 4.3 min on 16 vCPUs (AMD EPYC).", "Together these used 40 vCPU-hours."]}}